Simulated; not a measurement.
{"formula": "WSi2", "space_group": "P6_222", "property": "elastic stiffness", "method": {"name": "r²SCAN, from the stresses under strains of about 1% with the atoms relaxed, at 0 K", "program": "dft", "known_error": "In our tests of r²SCAN on semiconductors and insulators without moments, the bulk modulus was typically 6% from the measured one (167 crystals), and the shear modulus 4%, mostly too high (57)."}, "notes": ["The constants are the independent ones, in Voigt's notation, with x along a and y in the plane of a and b.", "The first three moduli are a polycrystal's, as Hill's means of Reuss's and Voigt's bounds, and they give the sound speeds and the Debye temperature. The hydrostatic bulk modulus is a single crystal's, in the limit of zero pressure. The minimum conductivity is Cahill's estimate of what vibrations alone would carry in the same solid fully disordered, at high temperature, and isn't the crystal's.", "An elastically stable crystal can still have unstable vibrations.", "The values leave out spin–orbit coupling.", "The remaining notes are on the crystal's structure and ground state.", "A real form can lie above another if it is made at high pressure or temperature. DFT can also misrank two forms, as r²SCAN puts rutile above anatase, and hcp Co above bcc.", "In an intermetallic compound, boride, carbide or silicide of a transition metal, the gap in r²SCAN can be too wide as well as too narrow."], "values": {"bulk_modulus_GPa": 238, "shear_modulus_GPa": 166, "young_modulus_GPa": 404, "poisson_ratio": 0.22, "elastically_stable": true, "elastic_constants_GPa": {"C11": 466, "C12": 82.7, "C13": 150, "C33": 449, "C44": 156}, "density_g_per_cm3": 9.96, "hydrostatic_bulk_modulus_GPa": 238, "bulk_modulus_bounds_GPa": [238, 238], "shear_modulus_bounds_GPa": [165, 167], "universal_anisotropy_index": 0.08, "bulk_over_shear_modulus": 1.43, "young_moduli_along_x_y_z_GPa": [413, 413, 367], "linear_compressibilities_along_x_y_z_per_TPa": [1.49, 1.49, 1.24], "longitudinal_sound_speed_km_per_s": 6.79, "transverse_sound_speed_km_per_s": 4.08, "mean_sound_speed_km_per_s": 4.51, "debye_temperature_K": 567, "minimum_lattice_thermal_conductivity_W_per_m_K": 1.5}, "measured": ["Measured on WSi2 (I4/mmm): Debye temperature 715 K.", "Measured on WSi2 (I4/mmm): Poisson's ratio 0.15 (single crystal, ultrasonic pulse echo at room temperature).", "Measured on WSi2 (I4/mmm): Poisson's ratio 0.14.", "Measured on WSi2 (I4/mmm): Young's modulus 468 GPa.", "Measured on WSi2 (tetragonal, I4/mmm): Young's modulus 438 GPa.", "Measured on WSi2 (I4/mmm): bulk modulus 222 GPa.", "Measured: density 10.12 g/cm³ (CrSi2 type (C40), X-ray density).", "Measured on WSi2 (I4/mmm): shear modulus 204 GPa."], "structure": {"cell": {"a": 4.579, "c": 6.609}, "sites": [["W", "3c", 0.5, 0, 0], ["Si", "6i", 0.1636, 0.3272, 0]], "relaxed_in": "r²SCAN", "starting_structure": "a calculated one from the Materials Project"}, "ground_state": {"method": "r²SCAN", "program": "dft", "energy_above_hull_meV_per_atom": 72, "magnetic_order": "none"}, "notes_on_the_results": {"notes": ["The remaining notes are on the crystal's structure and ground state.", "The crystal lies 72 meV per atom above another structure of this formula, a measured one (COD 1532195) in space group I4/mmm."]}, "run_times": {"this_property": ["r²SCAN relaxation in a fixed cell for the elastic constants, 4 runs (9 atoms, 1,521 k-points): from 11 s (2 steps) to 1.8 min (5 steps) on 16 vCPUs, summing to 3.2 min."]}}